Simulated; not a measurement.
{"formula": "NaCuGaF6", "space_group": "P-31c", "property": "magnetic ground state among collinear orders", "method": {"name": "r²SCAN", "program": "dft", "known_error": "On insulators without a U in our tests, it told rightly whether a magnet has a net moment or is an antiferromagnet in 124 of 135, missed measured ordered moments by 0.4 μB on average, and gave an order to 9 of 22 that really have none. Its competing phases and elements may have used any of our builds. Put on one zero, their energies agreed within 0.13 meV per atom in nine of ten, but about one magnetic run in fifty ended in another state."}, "notes": ["The moments are spins alone, and a site's is that within a sphere whose radius is about 0.4 of its atom's shortest bond."], "caution": "Some of these results are doubtful; see the notes after them.", "values": {"magnetic_order": "ferromagnetic", "kind_of_order_is_decided_in_this_method": false, "net_moment_μB_per_formula_unit": 1.0, "magnetisation_T": 0.1, "site_moments_μB": {"Cu": 0.79, "F": [0.06, 0.02]}}, "structure": {"cell": {"a": 5.182, "c": 9.656}, "sites": [["Na", "2b", 0, 0, 0], ["Cu", "2c", "1/3", "2/3", 0.25], ["Ga", "2d", "2/3", "1/3", 0.25], ["F", "12i", 0.0183, 0.371, 0.6414]], "relaxed_in": "r²SCAN", "starting_structure": "a calculated one from the Alexandria database"}, "ground_state": {"method": "r²SCAN", "program": "dft", "energy_above_hull_meV_per_atom": 18}, "notes_on_the_results": {"notes": ["The lowest orders that were compared lie within 1 meV per magnetic atom of each other, so in this method the crystal would order only below about 10 K, if at all, unless other pairs of spins couple more strongly.", "The magnetic order is undecided, since the lowest states are too close to rank with confidence. One of them has opposed spins and no net moment, and the values are for another.", "This is the lowest state found from 15 collinear starts. With the two compared states relaxed and with the full k-points, the best other state, in which the share of Cu–Cu pairs that are opposed is none at 5.08 Å, none at 5.23 Å and all at 5.61 Å, lies within 0.1 meV per Cu of it.", "Parallel spins gain 282 meV per Cu on leaving the crystal's symmetry, under which the electrons share a degenerate level's orbitals equally. That comes from filling some of those orbitals rather than others, together with the distortion, and mostly from the filling if the atoms hardly move.", "A distortion to a lower symmetry strains the crystal by up to 2.4% and shifts atoms by up to 0.08 Å, which is averaged out in the structure that is given. Before that averaging, Cu has 6 F (2 at 1.90, 2 at 2.08 and 2 at 2.10 Å).", "Without a U, the gap in r²SCAN of a compound with moments on an open d shell can be several times too narrow."]}}